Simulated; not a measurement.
{"formula": "C6H6AgNO3S", "space_group": "P2_1/c", "property": "band gap under pressure", "method": {"name": "r²SCAN+rVV10, from cells of slightly less and more volume with the shape and atoms relaxed, at 0 K", "program": "dft", "known_error": "In our tests of r²SCAN on nine mostly stiff crystals without moments, the gap's dE/d ln V was on average 1.0 eV from the measured one and its dE/dP 7 meV per GPa, though a soft crystal's error per GPa can be many times that."}, "notes": ["The remaining notes are on the crystal's structure and ground state.", "r²SCAN+rVV10 puts Cu's and Ag's filled d levels too high, so such a compound's gap is typically 0.6 to 1.1 eV too narrow, and can close."], "structure": {"cell": {"a": 9.104, "b": 8.778, "c": 9.383, "beta": 100.9}, "sites": [["Ag", "4e", 0.0398, 0.2173, 0.1153], ["C", "4e", 0.3257, 0.093, 0.6258], ["C", "4e", 0.3716, 0.615, 0.7571], ["C", "4e", 0.3812, 0.0334, 0.7633], ["C", "4e", 0.4224, 0.1648, 0.5476], ["C", "4e", 0.4265, 0.676, 0.8941], ["C", "4e", 0.4674, 0.5433, 0.6793], ["O", "4e", 0.1067, 0.5046, 0.7608], ["O", "4e", 0.1247, 0.7263, 0.2069], ["O", "4e", 0.1652, 0.5822, 0.5285], ["N", "4e", 0.1712, 0.0803, 0.5673], ["H", "4e", 0.127, -0.0101, 0.613], ["H", "4e", 0.1519, 0.0657, 0.4573], ["H", "4e", 0.3053, 0.522, 0.3231], ["H", "4e", 0.3513, 0.7319, 0.9546], ["H", "4e", 0.3789, 0.2103, 0.4403], ["H", "4e", 0.4221, 0.4945, 0.5744], ["S", "4e", 0.1792, 0.6202, 0.6827]], "relaxed_in": "r²SCAN+rVV10", "starting_structure": "a measured one from the Crystallography Open Database"}, "values": {"gap_slope_with_pressure_meV_per_GPa": -77.4, "gap_slope_with_log_volume_eV": 1.98, "least_direct_gap_slope_with_log_volume_eV": 1.95, "hydrostatic_bulk_modulus_GPa": 25.6}, "ground_state": {"method": "r²SCAN+rVV10", "program": "dft", "energy_above_hull_meV_per_atom": 235, "band_gap_eV": 3.32, "magnetic_order": "none"}, "notes_on_the_results": {"notes": ["With 2% less and more volume (steps of 0.02 in ln V), and the shape and atoms relaxed, the pressure changes by +0.54 and −0.48 GPa, which is a bulk modulus of 25.6 GPa. Each 1% of volume changes a by 0.22%, b by 0.21% and c by 0.62%, and the angles too.", "The r²SCAN+rVV10 gap changes by −39 meV when squeezed and by +41 meV when stretched, so dE/d ln V is 1.98 eV and dE/dP is −77.4 meV per GPa.", "The least direct gap changes by −38 meV when squeezed and by +40 meV when stretched, so its dE/d ln V is 1.95 eV and its dE/dP is −76.1 meV per GPa."]}, "run_times": {"this_property": ["r²SCAN+rVV10 relaxation in a fixed cell, 9 runs (72 atoms, 60 k-points): from 43 s to 2.0 min (both of those: 5 steps) on 16 vCPUs, summing to 12 min.", "r²SCAN+rVV10 single point with band energies, 3 runs (72 atoms, 18 k-points): from 22 s (bands at 24 k-points) to 31 s (bands at 44 k-points) on 16 vCPUs, summing to 75 s.", "Together these used 3.5 vCPU-hours."]}}